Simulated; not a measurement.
{"formula": "La3Ni8Sn", "space_group": "R3m", "property": "orbital make-up of the electronic states", "method": {"name": "r²SCAN, with Löwdin's projections of the states", "program": "our DFT code", "known_error": "In our tests on 61 crystals, our DFT code and VASP agreed within 0.05 eV on a centre and 1 point on a share nine times in ten, but another choice of orbitals often changes a share by 10 to 60% of itself, and typically moves a centre by 0.1 eV, or by 0.3 for an early metal's d and 0.7 for a metal's p."}, "notes": ["Our DFT code projects the states on free atoms' orbitals, made orthogonal by Löwdin's method, and our own script averages over energy, so counts and shares are approximate.", "A shell's centre is the mean energy of the middle 80% of its filled states, over all its element's atoms, and its marks are the means around their 10% and 90% points. Its count includes its share of the bonds, so a formally empty shell has one too.", "Energies are from the Fermi level, and states are counted down to −12 eV, or −17 for La 5d, Sn 5s and Sn 5p. A shell may have gaps between its marks, so its centre is a mean and needn't be a level. Weight in a distant band can pull a mark far out, and the centre too.", "Densities of states are of both spins, and are converged to about 5%, except beside narrow peaks and in dips. Those at the Fermi level are averaged over about 0.1 eV, so beside a steep edge they take in its tail.", "The rest of the states lies in shells that aren't named, such as most elements' outer s, or in no orbital, as between the atoms. Most metals' empty p shells aren't projected on, so their neighbours' counts and shares take in part of that weight.", "The d shell of La is wide enough to take in part of the neighbours' states, so its weight in the filled states and at the Fermi level can be too high.", "The f shell of La is empty in the free atom, so its count is mixed in from other states, and its weight in the filled states and at the Fermi level depends much on the projection.", "These states are calculated without spin–orbit coupling, which would split Sn 5p."], "caution": "The crystal's structure or ground state is in some doubt; see the notes after the results.", "structure": {"cell": {"a": 5.106, "c": 25.087}, "sites": [["La", "3a", 0, 0, 0], ["La", "3a", 0, 0, 0.126], ["La", "3a", 0, 0, 0.5053], ["Ni", "3a", 0, 0, 0.3125], ["Ni", "3a", 0, 0, 0.8132], ["Ni", "9b", 0.1666, 0.8334, 0.8991], ["Ni", "9b", 0.1685, 0.8315, 0.3947], ["Sn", "3a", 0, 0, 0.6289]], "relaxed_in": "r²SCAN", "starting_structure": "a calculated one from the Alexandria database"}, "values": {"filled_shells": {"La 5d": {"electrons_per_atom": 2.7, "centre_eV": -2.9, "lower_mark_eV": -5.6, "upper_mark_eV": -0.9}, "La 4f": {"electrons_per_atom": 0.3, "centre_eV": -1.85, "lower_mark_eV": -3.4, "upper_mark_eV": -0.5}, "Ni 3d": {"electrons_per_atom": 8.8, "centre_eV": -1.84, "lower_mark_eV": -3.1, "upper_mark_eV": -0.8}, "Sn 5s": {"electrons_per_atom": 1.4, "centre_eV": -7.86, "lower_mark_eV": -9.5, "upper_mark_eV": -2.8}, "Sn 5p": {"electrons_per_atom": 2.8, "centre_eV": -3.58, "lower_mark_eV": -7.5, "upper_mark_eV": -0.7}}, "states_at_the_fermi_level_per_eV_per_atom": 0.71, "mean_states_per_eV_per_atom_in_ranges_from_the_fermi_level": {"−1.5 to 0 eV": 1.73, "−0.3 to 0 eV": 0.73, "0 to 0.3 eV": 0.75, "0 to 1.5 eV": 0.62}, "shares_at_the_fermi_level_percent": {"Ni 3d": 58, "La 5d": 17, "Sn 5p": 9, "La 4f": 3, "the rest": 14}, "states_at_the_fermi_level_per_eV_per_atom_of_its_element": {"La 5d": 0.48, "La 4f": 0.073, "Ni 3d": 0.62, "Sn 5s": 0.039, "Sn 5p": 0.75}}, "ground_state": {"method": "r²SCAN", "program": "our DFT code", "energy_above_hull_meV_per_atom": 125, "magnetic_order": "ferromagnetic", "kind_of_order_is_decided_in_this_method": false}, "notes_on_the_results": {"notes": ["Within 1.5 eV of the Fermi level the density of states, per eV and atom and averaged over about 0.1 eV, is highest (3.64) at −1.20 eV. It stays above half of that from −2.73 to −0.83 eV, which reaches beyond those 1.5 eV. Within 1.5 eV of the Fermi level it is lowest (0.42) at +0.50 eV.", "The remaining notes are on the crystal's structure and ground state.", "The magnetic order is undecided, since the lowest states are too close to rank with confidence. DFT often gives a metal weak moments that the real one lacks, so this one's may not be real."]}, "run_times": {"this_property": ["Our DFT code, r²SCAN single point with density of states (12 atoms, 8×8×8 k-mesh, 15×15×15 k-mesh for the density of states, spin-polarised): 5.6 min on 16 vCPUs (Intel Xeon)."]}}